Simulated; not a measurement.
{"title": "On AgCl(100), one Ag atom takes 1 C₂H₅ in exchange for the surface's halide", "sort": "ligand exchange", "process": "A model of a step in thermal atomic layer etching. Materials and reagents are varied systematically, so this pair needn't be a known or workable etch.", "surface": "AgCl(100). The reacting atom is one of the top Ag atoms, chosen for its low coordination. It starts with 4 Cl as neighbours, of which no Cl is terminal.", "notation": "Each energy is that of its equation's right side less the left, so it's negative where energy is released. What isn't in square brackets is a gas.", "series": [{"series": "On chlorides, heavier halides and chlorinated surfaces, a metal atom takes 1 C₂H₅ in exchange for the surface's halide", "what_changes": "the surface", "here": "AgCl(100)"}, {"series": "On AgCl(100), one Ag atom takes 1 of an anionic ligand in exchange for the surface's halide", "what_changes": "the ligand", "here": "C₂H₅"}, {"series": "On chlorides, heavier halides and chlorinated surfaces, a metal atom takes as many C₂H₅ as its valence", "what_changes": "the surface", "here": "AgCl(100)"}], "method": {"slab": "The slab was cut from the crystal, at r²SCAN+rVV10's lattice, as a stoichiometric and nonpolar one whose ending the learned potential PET-MAD chose. Both its sides were relaxed in r²SCAN+rVV10 before its lowest atoms were held. As it relaxed, its top layer sheared, which made the Ag–Cl bonds there very uneven. For this record DFT relaxed all but the 24 held atoms of the slab's 96 (Ag₄₈Cl₄₈), in a periodic cell of 14.02 by 14.02 Å at 67° (1.81 nm²) that is 27.5 Å high.", "dft": "Plane-wave PAW DFT in our DFT code, with a cutoff of 570 eV (around which the plane waves fade out), the Γ point alone, Gaussian smearing of 0.02 eV and a dipole correction. Each gas is one molecule in a box, at the same cutoff. Structures were converged on r²SCAN+rVV10's own forces, to 0.03 eV/Å unless a doubt says otherwise, by our optimiser, in which a learned potential only chooses the next point. Each energy is then a single point with a search for lower electronic states, magnetic ones included. The values in HSE06-D3(BJ), rev-vdW-DF2, RPBE and ωB97M-V are such single points on r²SCAN+rVV10's structures, and not those methods' own minima or saddles. RPBE has no dispersion term, so can put a state that dispersion binds, as it does a large adsorbed molecule, far too high.", "search": "Each changed surface was searched with the potential PET-MAD-S 1.6, learned from r²SCAN without spin, with D3(BJ) added, in 144 to 528 relaxations from random starts, short hot dynamics, ligands placed anew and hops of anions. Only forms in which every ligand is whole and bonded to the reacting atom, and no other metal atom has moved by over 1.6 Å, were counted. Those counts include a deeper search, from new starts and with more moves of anions, for the surface without its Ag atom and 1 Cl. The vacancy was also searched without the limit on moves, which gained 0.1 eV at most. Molecules' shapes and spins were searched with the learned potential OrbMol-v2. DFT relaxed the lowest one or few of each, and its own lowest is given. A lower form may exist.", "crystal": "The bulk crystal is AgCl in the space group Fm-3m, relaxed in r²SCAN+rVV10, with a 7×7×7 mesh of k-points."}, "known_errors": ["This sort missed our check against the temperatures at which chlorosilanes and TiCl₄ begin to etch fluoride powders, which tests only an order. Over 17 cases, the energy of an atom's whole removal from one flat face in r²SCAN+rVV10 put 28 of 38 like pairs (74%) in the measured order, where the mark was 75% and chance gives 50%. Those cases rest on seven slabs, and no other ligand or sort of surface was tested.", "A search with twice the effort and another seed led DFT to a form of one of the changed surfaces over 0.1 eV lower in 11 of 46 repeated cases (by up to 1.33 eV). Those repeats were made without any deeper search. On halides, slabs with 1.5 to 2.1 times the atoms changed 12 cases' energies by 0.076 eV on average (2.1% of their mean size), and by at most 0.22. VASP, on the same structures and where it found the same total moments, changed 26 cases' energies by 0.035 eV on average (1.3% of their mean size), and by at most 0.18. A finer k-mesh changed 24 cases' energies by 0.007 eV on average (0.2% of their mean size), and by at most 0.08.", "With two or more ligands on the atom, one search alone can miss a far lower form. ", "Molecules and crystals passed our check of the changes between like cases, against measured or tabulated enthalpies, which include the vibrations that these energies lack. r²SCAN+rVV10's mean errors, with their shares of the enthalpies' mean size, were 0.17 eV (5%) for 19 sublimations of halides, 0.10 eV (9%) for 13 gaseous dimers and adducts, 0.31 eV (33%) for 9 gas reactions that each exchange two to four F for Cl (half of it from InF₃ alone) and 0.33 eV (35%) for 4 reactions that form gaseous acetylacetonates. In the first two groups its values mostly lie above the enthalpies. On r²SCAN+rVV10's structures the four shares were 4, 8, 50 and 52% in HSE06-D3(BJ); 11, 10, 39 and 46% in rev-vdW-DF2; 43, 42, 41 and 53% in RPBE; 4, 5, 35 and 24% in ωB97M-V.", "Energies are electronic ones, extrapolated to no smearing, with no zero-point, thermal or entropy terms and no spin–orbit coupling. They hold for this slab and coverage, and the slab's size wasn't varied for this case.", "These are differences between minima. No barrier was calculated, nor any decomposition of the ligands, and each gas is the one written molecule, though some would condense or form larger ones."], "doubts": ["Some of these results are doubtful; see the notes after them."], "values": [{"quantity": "energy to take up the last ligand from its acid", "definition": "[the starting surface] + C₂H₆ → [the surface with 1 C₂H₅ on its Ag atom and 1 Cl fewer] + HCl", "eV": {"r²SCAN+rVV10": 1.97, "HSE06-D3(BJ)": 2.06, "rev-vdW-DF2": 1.64, "RPBE": 1.57, "ωB97M-V": 2.49}, "agreement": "The 4 methods with dispersion agree on the sign, and span 0.85 eV, or 43% of r²SCAN+rVV10's value. RPBE, without dispersion, has the same sign as r²SCAN+rVV10."}, {"quantity": "energy for the atom to leave with its ligands", "definition": "[the surface with 1 C₂H₅ on its Ag atom and 1 Cl fewer] → [the surface without its Ag atom and 1 Cl] + Ag(C₂H₅)", "eV": {"r²SCAN+rVV10": 2.6, "HSE06-D3(BJ)": 2.43, "rev-vdW-DF2": 2.04, "RPBE": 0.81, "ωB97M-V": 2.39}, "agreement": "The 4 methods with dispersion agree on the sign, and span 0.56 eV, or 22% of r²SCAN+rVV10's value. RPBE, without dispersion, has the same sign as r²SCAN+rVV10."}, {"quantity": "energy for the atom to leave as its plain halide", "definition": "[the starting surface] → [the surface without its Ag atom and 1 Cl] + AgCl", "eV": {"r²SCAN+rVV10": 3.09, "HSE06-D3(BJ)": 2.92, "rev-vdW-DF2": 2.4, "RPBE": 0.99, "ωB97M-V": 3.15}, "agreement": "The 4 methods with dispersion agree on the sign, and span 0.75 eV, or 24% of r²SCAN+rVV10's value. RPBE, without dispersion, has the same sign as r²SCAN+rVV10."}, {"quantity": "energy of the whole removal from this site", "definition": "[the starting surface] + C₂H₆ → [the surface without its Ag atom and 1 Cl] + Ag(C₂H₅) + HCl", "eV": {"r²SCAN+rVV10": 4.57, "HSE06-D3(BJ)": 4.48, "rev-vdW-DF2": 3.68, "RPBE": 2.38, "ωB97M-V": 4.88}, "agreement": "The 4 methods with dispersion agree on the sign, and span 1.20 eV, or 26% of r²SCAN+rVV10's value. RPBE, without dispersion, has the same sign as r²SCAN+rVV10."}, {"quantity": "energy of the whole removal from the bulk crystal", "definition": "[one Ag atom's share of the bulk crystal] + C₂H₆ → Ag(C₂H₅) + HCl", "eV": {"r²SCAN+rVV10": 4.02, "HSE06-D3(BJ)": 4.01, "rev-vdW-DF2": 3.34, "RPBE": 2.45, "ωB97M-V": 4.1}, "agreement": "The 4 methods with dispersion agree on the sign, and span 0.76 eV, or 19% of r²SCAN+rVV10's value. RPBE, without dispersion, has the same sign as r²SCAN+rVV10."}], "notes": ["In the search for the surface with 1 C₂H₅ on its Ag atom and 1 Cl fewer, the learned potential met a form 0.13 eV below its own lowest, in which a ligand broke up or bonded to another atom than a metal's, and which DFT didn't calculate. That form was passed over, so the state may be metastable."], "states": {"about": "All of these are r²SCAN+rVV10's, unless a key names another method. An atom's number is its place in the cell, and a bonded neighbour is any atom within about 1.3 times the sum of the covalent radii. A slab's gap and edges are those of the whole thin slab at its k-points, surface states and underside included, so they aren't the material's own. Where a molecule has no bound empty level, its LUMO is a state of its box. The dipole is the whole cell's, and is positive where its positive end is on top. Numbers differ from state to state. Positions are those of the reacting atom, its ligands and their bonded neighbours, or of the atoms around a vacancy, with the vacuum along +z.", "each": [{"state": "the starting surface", "formula": "Ag₄₈Cl₄₈", "bonded_neighbours_Å": {"Ag46": "Cl79 2.55, Cl84 2.58, Cl71 2.71, Cl83 2.85"}, "bonds_that_tie_it_to_the_surface_Å": {"Ag46": [2.55, 2.58, 2.71, 2.85]}, "bader_charges_e": {"Ag46": 0.59}, "gap_eV": {"r²SCAN+rVV10": 1.77, "HSE06-D3(BJ)": 2.72}, "band_edges_from_the_vacuum_eV": {"r²SCAN+rVV10": {"highest_filled": -6.19, "lowest_empty": -4.42}, "HSE06-D3(BJ)": {"highest_filled": -6.84, "lowest_empty": -4.13}}, "dipole_e_Å": -0.01, "positions_Å": "Ag46 6.80 3.59 14.07; Cl71 6.50 4.35 11.48; Cl79 9.25 3.05 14.49; Cl83 6.01 0.88 14.49; Cl84 4.42 4.50 14.48"}, {"state": "the surface with 1 C₂H₅ on its Ag atom and 1 Cl fewer", "formula": "Ag₄₈C₂H₅Cl₄₇", "other_starts_relaxed_by_dft_lie_higher_by_eV": [0.01, 0.01, 0.02], "bonded_neighbours_Å": {"Ag46": "C96 2.16, Cl71 2.51, Ag45 2.73, Ag38 2.78, Ag47 3.10"}, "bonds_that_tie_it_to_the_surface_Å": {"Ag46": [2.51]}, "ligands'_bonds_to_metal_atoms_Å": ["C₂H₅: C96–Ag46 2.16"], "rise_from_its_starting_place_Å": -0.01, "bader_charges_e": {"Ag46": 0.38, "C96": -0.17, "sum over the ligands": -0.07}, "gap_eV": {"r²SCAN+rVV10": 1.77, "HSE06-D3(BJ)": 2.64}, "band_edges_from_the_vacuum_eV": {"r²SCAN+rVV10": {"highest_filled": -5.94, "lowest_empty": -4.17}, "HSE06-D3(BJ)": {"highest_filled": -6.55, "lowest_empty": -3.91}}, "dipole_e_Å": 0.19, "positions_Å": "Ag38 2.51 5.08 14.10; Ag45 4.67 6.95 13.98; Ag46 5.17 4.27 14.05; Ag47 3.33 1.78 14.12; Cl71 6.45 4.25 11.90; C96 4.44 4.60 16.06; C97 5.77 4.39 16.76; H98 3.72 3.80 16.26; H99 3.98 5.55 16.33; H100 6.47 5.20 16.57; H101 6.26 3.45 16.49; H102 5.60 4.36 17.85"}, {"state": "C₂H₆", "formula": "C₂H₆", "bonded_neighbours_Å": {"H1": "C2 1.09"}, "bader_charges_e": {"H1": -0.02, "C2": 0.06}}, {"state": "HCl", "formula": "HCl", "bonded_neighbours_Å": {"H1": "Cl2 1.28"}, "bader_charges_e": {"H1": 0.29, "Cl2": -0.29}}, {"state": "the surface without its Ag atom and 1 Cl", "formula": "Ag₄₇Cl₄₇", "other_starts_relaxed_by_dft_lie_higher_by_eV": [0.01, 0.16], "bonded_neighbours_Å": {"Cl69": "Ag24 2.60, Ag30 2.71, Ag34 2.71, Ag33 2.76, Ag32 2.86", "Cl82": "Ag39 2.48, Ag46 2.49, Ag34 2.65", "Ag34": "Cl82 2.65, Cl69 2.71, Cl58 2.76, Cl66 2.82, Cl67 2.84, Cl52 2.86", "Cl81": "Ag45 2.51, Ag33 2.61, Ag38 2.66", "Ag24": "Cl69 2.60, Cl77 2.65, Cl54 2.75, Cl60 2.76, Cl58 2.77", "Ag41": "Cl79 2.47, Cl74 2.50, Cl54 2.70", "Ag33": "Cl81 2.61, Cl68 2.69, Cl69 2.76, Cl66 2.79, Cl62 2.82", "Ag46": "Cl82 2.49, Cl72 2.54, Cl66 2.76"}, "gap_eV": {"r²SCAN+rVV10": 1.71, "HSE06-D3(BJ)": 2.66}, "dipole_e_Å": -0.06, "positions_Å": "Ag24 9.19 3.85 11.72; Ag33 3.93 4.81 11.72; Ag34 5.93 1.69 11.89; Ag41 9.21 6.26 14.03; Ag46 3.26 1.93 14.31; Cl69 6.64 4.30 11.65; Cl81 3.79 4.83 14.33; Cl82 5.59 1.06 14.45"}, {"state": "Ag(C₂H₅)", "formula": "AgC₂H₅", "bonded_neighbours_Å": {"Ag1": "C2 2.09"}, "bader_charges_e": {"Ag1": 0.13, "C2": -0.12}, "homo_lumo_gap_eV": {"r²SCAN+rVV10": 2.83, "HSE06-D3(BJ)": 3.36}, "positions_Å": "Ag1 6.82 6.25 7.96; C2 7.64 8.08 8.56; C3 8.36 8.82 7.44; H4 8.31 7.82 9.38; H5 6.80 8.65 8.95; H6 9.20 8.24 7.04; H7 8.78 9.77 7.82; H8 7.70 9.06 6.61"}, {"state": "AgCl", "formula": "AgCl", "bonded_neighbours_Å": {"Ag1": "Cl2 2.28"}, "bader_charges_e": {"Ag1": 0.55, "Cl2": -0.55}}]}, "notes_on_the_results": {"doubts": ["As it relaxed in r²SCAN+rVV10, the slab sheared. Every Ag now has another at about 3.1 Å, against 3.9 in the crystal, so this may not be the real face."]}, "run_times": ["r²SCAN+rVV10 relaxation in our DFT code, with the learned potential PET-MAD choosing the steps, 11 runs (94 to 102 atoms): 35 to 310 s each on 16 vCPUs (AMD EPYC, Intel Xeon).", "r²SCAN+rVV10 single point in our DFT code, with a search for lower electronic states, 11 runs (94 to 102 atoms): 94 to 496 s each on 16 vCPUs (AMD EPYC, Intel Xeon).", "search for low forms with the learned potential PET-MAD and D3(BJ), 5 runs (94 to 102 atoms): 1,169 to 2,705 s each on 16 vCPUs (AMD EPYC, Intel Xeon).", "search for low forms with the learned potential PET-MAD and D3(BJ) (96 atoms): 1,474 s on 32 vCPUs (AMD EPYC).", "rev-vdW-DF2 single point in our DFT code, with a search for lower electronic states, 4 runs (94 to 102 atoms): 47 to 89 s each on 16 vCPUs (AMD EPYC).", "RPBE single point in our DFT code, with a search for lower electronic states, 4 runs (94 to 102 atoms): 36 to 98 s each on 16 vCPUs (AMD EPYC, Intel Xeon).", "HSE06-D3(BJ) single point in our DFT code, with a search for lower electronic states, 3 runs (94 to 96 atoms): 20 to 24 s each on one H200.", "ωB97M-V single point in our DFT code, with a search for lower electronic states, 3 runs (94 to 96 atoms): 50 to 63 s each on one H200.", "HSE06-D3(BJ) single point in our DFT code, with a search for lower electronic states (102 atoms): 38 s on one H100.", "ωB97M-V single point in our DFT code, with a search for lower electronic states (102 atoms): 61 s on one H100.", "search for a molecule's low forms with the learned potential OrbMol-v2, 4 runs (2 to 8 atoms): 9 to 22 s each on 8 vCPUs (AMD EPYC, Intel Xeon).", "r²SCAN+rVV10 relaxation of a molecule in our DFT code, with the learned potential OrbMol-v2 choosing the steps, 4 runs (2 to 8 atoms): 13 to 24 s each on 16 vCPUs (AMD EPYC).", "r²SCAN+rVV10 single point of a molecule in our DFT code, with a search for lower electronic states, 4 runs (2 to 8 atoms): 37 to 91 s each on 8 vCPUs (AMD EPYC).", "rev-vdW-DF2 single point of a molecule in our DFT code, with a search for lower electronic states, 4 runs (2 to 8 atoms): 21 to 36 s each on 8 vCPUs (AMD EPYC).", "RPBE single point of a molecule in our DFT code, with a search for lower electronic states, 4 runs (2 to 8 atoms): 9 to 21 s each on 8 vCPUs (AMD EPYC).", "HSE06-D3(BJ) single point of a molecule in our DFT code, with a search for lower electronic states, 4 runs (2 to 8 atoms): 17 to 98 s each on 8 vCPUs (AMD EPYC, Intel Xeon).", "ωB97M-V single point of a molecule in our DFT code, with a search for lower electronic states, 3 runs (2 to 8 atoms): 60 to 65 s each on 8 vCPUs (AMD EPYC).", "a run of our DFT code that needed more memory (8 atoms): 144 s on 8 vCPUs (Intel Xeon).", "ωB97M-V single point of a molecule in our DFT code, with a search for lower electronic states (8 atoms): 19 s on one H100.", "r²SCAN+rVV10 single point of the bulk crystal in our DFT code, with a search for lower electronic states (2 atoms): 4 s on 16 vCPUs (AMD EPYC).", "rev-vdW-DF2 single point of the bulk crystal in our DFT code, with a search for lower electronic states (2 atoms): 7 s on 16 vCPUs (AMD EPYC).", "RPBE single point of the bulk crystal in our DFT code, with a search for lower electronic states (2 atoms): 3 s on 16 vCPUs (AMD EPYC).", "HSE06-D3(BJ) single point of the bulk crystal in our DFT code, with a search for lower electronic states (2 atoms): 17 s on one H200.", "ωB97M-V single point of the bulk crystal in our DFT code, with a search for lower electronic states (2 atoms): 15 s on one H200."]}